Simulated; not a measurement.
{"formula": "BaCu(SO4)2", "space_group": "P-1", "property": "magnetic ground state among collinear orders", "method": {"name": "r²SCAN+U (U = 3 eV on Cu)", "program": "dft", "known_error": "It can choose the wrong order, or give one to a crystal that really has none, and on three antiferromagnets of divalent Cu in our tests, r²SCAN with a U made the strongest coupling 1.3 to 1.9 times the measured one. Its competing phases and elements may have used one too. Put on one zero, their energies agreed within 0.13 meV per atom in nine of ten, but about one magnetic run in fifty ended in another state."}, "notes": ["The moments are spins alone, and a site's is that within a sphere whose radius is about 0.4 of its atom's shortest bond.", "A label such as O1 counts that element's sites, in the structure's order.", "In our tests on ten oxides and oxychlorides of divalent Cu, the gap in r²SCAN with a U missed measured ones by 0.4 eV on average, and was from 1.0 too narrow to 0.4 too wide.", "With a U, an order of the d orbitals can distort a crystal far more than it really does."], "caution": "Some of these results are doubtful; see the notes after them.", "structure": {"cell": {"a": 4.776, "b": 4.896, "c": 7.843, "alpha": 88.21, "beta": 72.61, "gamma": 61.64}, "sites": [["Ba", "1a", 0, 0, 0], ["Cu", "1g", 0, 0.5, 0.5], ["S", "2i", 0.4972, 0.2596, 0.7282], ["O", "2i", 0.1756, 0.7417, 0.3343], ["O", "2i", 0.2431, 0.5175, 0.6621], ["O", "2i", 0.3731, 0.3271, 0.9286], ["O", "2i", 0.4622, 0.0458, 0.3212]], "relaxed_in": "r²SCAN+U (U = 3 eV on Cu)", "starting_structure": "a calculated one from the Alexandria database"}, "values": {"magnetic_order": "antiferromagnetic", "kind_of_order_is_decided_in_this_method": false, "net_moment_μB_per_formula_unit": 0.0, "site_moments_μB": {"Cu": [0.78, -0.78], "O1": [0.03, -0.03], "O2": [0.04, -0.04]}, "list_of_orders": [{"order": "the ground state's order (spins opposed in all of the Cu–Cu pairs at 4.78 Å, none at 4.90 Å and all at 7.84 Å)", "energy_meV_per_magnetic_atom": -0.4}, {"order": "spins opposed in all of the Cu–Cu pairs at 4.78 Å, none at 4.90 Å and none at 7.84 Å", "energy_meV_per_magnetic_atom": -0.4}, {"order": "spins opposed in all of the Cu–Cu pairs at 4.78 Å, all at 4.90 Å and none at 7.84 Å", "energy_meV_per_magnetic_atom": -0.3}, {"order": "spins opposed in all of the Cu–Cu pairs at 4.78 Å, all at 4.90 Å and all at 7.84 Å", "energy_meV_per_magnetic_atom": -0.3}, {"order": "parallel spins", "energy_meV_per_magnetic_atom": 0}]}, "ground_state": {"method": "r²SCAN+U", "program": "dft", "energy_above_hull_meV_per_atom": 27}, "notes_on_the_results": {"notes": ["By their coarse meshes of k-points, the list's energies can be several meV off.", "The lowest orders that were compared lie within 1 meV per magnetic atom of each other, so in this method the crystal would order only below about 10 K, if at all, unless other pairs of spins couple more strongly.", "The crystal's relaxation began in space group R-3 with 12 atoms in the primitive cell, and didn't keep that symmetry.", "The magnetic order is undecided, since the lowest states are too close to rank with confidence. One of them has a net moment of 1.0 μB per formula unit, and the values are for another. Spins are opposed in all of the Cu–Cu pairs at 4.78 Å and in none at 4.90 Å. The spins form alternating (101) layers, 4.1 Å apart.", "This is the lowest state found from nine collinear starts. The list's distances and energies, per Cu, are from rougher runs with fewer k-points, on the structure relaxed from parallel spins. With the full k-points, and relaxed only where that promised a gain, this state lies 0.4 meV per Cu below parallel spins. Relaxing this order promised next to no gain, so its structure is the one to which the parallel start relaxed. The gap depends on the order: in r²SCAN+U and on the same k-points, another state, with a net moment of 1.0 μB per formula unit, has a gap that is 0.11 eV narrower. The list leaves out further states, from 0.0 up.", "The electrons with a U may settle in several states, and this is the lowest that a search found in this cell. The orbitals with a U have less symmetry than the starting structure, and the atoms were free to follow. A run that starts from free atoms' orbitals, with high parallel spins, ends instead in a metal. That lies 39 meV per atom above the lowest state that a search of the orbitals finds, with both on a starting guess that a learned potential had relaxed and DFT hadn't."]}}